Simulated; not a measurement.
{"formula": "YCuMgTe3", "space_group": "P2_1/m", "property": "refractive index and optical absorption", "method": {"name": "r²SCAN+rVV10 by independent particles, moved to HSE06's gap, without excitons, local fields, phonons or spin–orbit coupling", "program": "dft", "known_error": "In our tests on 54 crystals with direct gaps over 1.2 eV, it missed the refractive index measured below the gap by 3% on average, while Abbe numbers were about a quarter too high, and absorption near the edge was often only half the measured."}, "notes": ["If p, d or f levels of Te form a band edge, spin–orbit coupling mixes them, which can brighten a weak or forbidden transition, though not one that parity forbids, and can shrink the spread between polarisations.", "The onsets share the error of HSE06's gap. In our tests on 80 compounds of Cu or Ag, HSE06 missed the measured gap by 0.35 eV on average, and was usually too narrow.", "Coordinates of k are in the reciprocal axes of the conventional cell.", "The remaining notes are on the crystal's structure and ground state.", "r²SCAN+rVV10 puts Cu's and Ag's filled d levels too high, so such a compound's gap is typically 0.6 to 1.1 eV too narrow, and can close."], "caution": "Some of these results are doubtful; see the notes after them.", "structure": {"cell": {"a": 8.207, "b": 4.079, "c": 9.642, "beta": 100.1}, "sites": [["Y", "2e", 0.1862, 0.25, 0.2743], ["Cu", "2e", 0.063, 0.25, 0.5702], ["Mg", "2e", 0.6619, 0.25, 0.1592], ["Te", "2e", 0.0822, 0.25, 0.8454], ["Te", "2e", 0.5947, 0.25, 0.8518], ["Te", "2e", 0.7399, 0.25, 0.4745]], "relaxed_in": "r²SCAN+rVV10", "starting_structure": "a calculated one from the Alexandria database"}, "values": {"refractive_index_at_long_wavelengths": 3.08, "electronic_permittivity": 9.49, "refractive_index_at_589_nm": 3.52, "refractive_index_at_589_nm_by_polarisation": {"at 40° from a": 3.43, "at 30° from c": 3.55, "along b": 3.56}, "birefringence_at_long_wavelengths": 0.274, "birefringence_at_589_nm": 0.131, "abbe_number": null, "onset_of_direct_absorption_at_1_per_μm_eV": 1.13, "onset_above_band_gap_eV": 0.13, "onset_of_direct_absorption_at_10_per_μm_eV": 2.44, "direct_absorption_at_589_nm_per_μm": 8.5, "efficiency_of_an_ideal_solar_cell_0.5_μm_thick_by_direct_absorption_percent": 26.3}, "ground_state": {"method": "r²SCAN+rVV10", "program": "dft", "energy_above_hull_meV_per_atom": 28, "magnetic_order": "none"}, "notes_on_the_results": {"notes": ["Every transition is moved up by 0.45 eV, which makes the least direct gap 1.12 eV, as in HSE06. The band gap in HSE06 is 1.01 eV, and without phonons nothing is absorbed between the two.", "The transition across r²SCAN+rVV10's least direct gap, at a point near k = (0.01, 0, 0.29), is weak: its Kane energy 2|p|²/m is 0.69 eV, as a mean over polarisations. The first transition at that point whose mean Kane energy is 1 eV or more lies 1.06 eV higher.", "Some polarisation reaches 1 per μm at 1.12 eV, and at 1.87 eV all of them do, a spread of 0.75 eV. The first polarisation lies along b and the last nearly perpendicular to the bc plane, 90° apart.", "Up to 8 eV, the mean ε₂, smoothed, has a peak of 11 at 4.7 eV.", "Light of 589 nm lies above the direct gap, so the index there is the real part of a complex one, which we haven't tested and which can change fast with the wavelength. The mean index rises by 0.2820 from 656 to 486 nm, for an Abbe number of 8.9, which doesn't count, since the crystal absorbs at or near those wavelengths.", "Sunlight (AM1.5G) offers 47.8 mA/cm² above the band gap of 1.01 eV, of which a film 500 nm thick on a mirror, with no reflection at its front, absorbs 40.1 by direct transitions. With only the radiative loss of a perfect absorber with that gap, a film's efficiency would be 26.3%.", "Spin–orbit coupling, which is left out, narrows the least direct gap by 0.08 eV, and may move the onsets by as much."]}, "run_times": {"this_property": ["HSE06 single point with band energies (12 atoms, 48 k-points, bands at 4 k-points): 45 s on 16 vCPUs (AMD EPYC).", "HSE06 single point (12 atoms, 48 k-points): 3.5 min on 16 vCPUs (AMD EPYC).", "r²SCAN+rVV10 single point with independent-particle optics, 2 runs (12 atoms, 100 k-points): 19 s (1 k-point for the optics, 29 empty bands) and 5.6 min (68 empty bands) on 16 vCPUs (AMD EPYC).", "Together these used 2.7 vCPU-hours."]}}